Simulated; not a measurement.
{"formula": "Cu2O(SeO3)", "space_group": "P2_13", "property": "Bader charges", "method": {"name": "r²SCAN+U (U = 3 eV on Cu), with Bader's analysis of the density", "program": "our DFT code", "known_error": "In our tests on over 100 crystals, our DFT code's and VASP's mean charges of an element differed by 0.01 e in the median, and by about 0.3 e at most, in perchlorates, where our DFT code's match a calculation with all the electrons."}, "notes": ["Sites are numbered by element in the order of the structure's list, and are given only where an element's atoms differ by 0.05 e or more.", "A Bader charge is not an oxidation state: in a salt it's usually smaller, and in an alloy it also counts how the atoms share the space.", "Our own script averages the atoms' charges, and gives any maximum of the density on a bond between two like atoms of a non-metal or metalloid to those atoms.", "The remaining notes are on the crystal's structure and ground state.", "In our tests on ten oxides and oxychlorides of divalent Cu, the gap in r²SCAN with a U missed measured ones by 0.4 eV on average, and was from 1.0 too narrow to 0.4 too wide.", "r²SCAN+U can choose the wrong magnetic order, or give one to a crystal that really has none."], "structure": {"cell": {"a": 8.938}, "sites": [["Cu", "4a", 0.3637, 0.3637, 0.3637], ["Cu", "12b", 0.1161, 0.3774, 0.1277], ["Se", "4a", 0.0385, 0.0385, 0.0385], ["Se", "4a", 0.7912, 0.7912, 0.7912], ["O", "4a", 0.2392, 0.2392, 0.2392], ["O", "4a", 0.4872, 0.4872, 0.4872], ["O", "12b", 0.0188, 0.2824, 0.7321], ["O", "12b", 0.0209, 0.7184, 0.4375]], "relaxed_in": "r²SCAN+U (U = 3 eV on Cu)", "starting_structure": "a calculated one from the Materials Project"}, "values": {"mean_charges_e": {"Cu": 1.23, "Se": 2.09, "O": -1.14}, "charges_of_unlike_sites_e": {"O1": -1.11, "O2": -1.16, "O3": -1.15, "O4": -1.13}, "mean_basin_volumes_Å3": {"Cu": 10.9, "Se": 15.2, "O": 13.0}}, "ground_state": {"method": "r²SCAN+U", "program": "our DFT code", "energy_above_hull_meV_per_atom": 2, "magnetic_order": "ferrimagnetic"}, "run_times": {"this_property": ["Our DFT code, r²SCAN+U single point with Bader charges (56 atoms, 54 k-points, spin-polarised): 2.1 min on 16 vCPUs (AMD EPYC)."]}}